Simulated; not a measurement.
{"material": "amorphous As₁₀Ge₈Se₈₂", "family": "selector and phase-change alloys", "design": {"base": "Se", "second": "Ge", "second_percent": 8, "third": "As", "third_percent": 10, "fourth": null, "fourth_percent": 0}, "nominal_atomic_percent": {"As": 10.0, "Ge": 8.0, "Se": 82.0}, "method": "One cell of this glass, which learned potentials quenched from the melt and DFT then relaxed. One cell's values scatter about the glass's. The melts were cooled under a load, which was chosen to bring six trial glasses near their measured densities. So fast a quench leaves more disorder than a real glass has, and the composition may really crystallise or unmix. VASP then calculated the cells in r²SCAN+rVV10 at one k-point, without spin. A cell counts as relaxed if no force is over 0.15 eV/Å. A learned potential proposes how the ions follow a strain or a field, and directions in which it slides are pinned. That can leave one cell's modulus a fifth too high. The moduli are Voigt's averages, an upper bound. Neighbours are counted within 0.4 Å of the sum of their covalent radii but not across four-membered rings, and their means are over the atoms. The mean bond length averages each kind of bond's median. The formation energy is from the elements' crystals and molecules, whose runs had their own cutoff and k-meshes, with no correction. The electrons' responses are plain r²SCAN's. The spectrum is of independent electrons on a finer mesh, with the empty bands raised by HSE06's shift. Tauc's line is fitted where α is 100,000 to 400,000 per cm. The index is at 1550 nm, from that spectrum alone. The index leaves out the defects' absorption, below the Tauc gap or under 0.25 eV in r²SCAN. A nearly gapless cell's index can be a fifth from the others'.", "check_against_measurements": {"summary": "Against measurements on chalcogenide films and glasses, this method's mean error, and its root-mean-square error in a change, were: density 3% low and 4% (32 cases, and 1 with no value); Young's modulus 14% low and 20% (32 cases); index 7% high and 11% (18 cases); dielectric constant κ 4% high and 24% (8 cases, and 2 with no value); Tauc gap 22% low and 29% (27 cases). Over amorphous materials of all sorts, they were 1% high and 2% for 50 bond lengths, and 1% high and 13% for 53 coordination numbers. Between like materials the Tauc gap did no better than predicting no change. There were too few cases to judge dielectric constant κ. No formation energy or thermal conductivity was compared.", "properties": {"density": {"bar": "met", "least_change_taken_as_resolved": "10%"}, "Young's modulus": {"bar": "missed, with an error in a change of 20%, against a bar of 13% and 44% for predicting no change", "least_change_taken_as_resolved": "22%"}, "refractive index": {"bar": "missed, with an error in a change of 11%, against a bar of 3.5% and 22% for predicting no change", "least_change_taken_as_resolved": "13%"}, "mean bond length": {"bar": "missed, with an error in a change of 2.7% among films, against a bar of 2% and 22% for predicting no change", "least_change_taken_as_resolved": "4%"}, "mean coordination number": {"bar": "missed, with an error in a change of 13% (15% among films), against a bar of 10% and 69% for predicting no change", "least_change_taken_as_resolved": "17%"}}, "failed": {"Tauc gap, between like materials": "an error in a change of 29%, against a bar of 9% and 24% for predicting no change"}}, "atoms_in_the_cell": {"As": 10, "Ge": 8, "Se": 82}, "density_g_per_cm3": 4.194, "youngs_modulus_gpa": 11.377, "mean_coordination": 2.26, "mean_bond_length_angstrom": 2.382, "formation_energy_ev_per_atom": -0.019, "bulk_modulus_gpa": 10.445, "shear_modulus_gpa": 4.315, "failures": [], "structure_from_the_learned_potential": {"cubic_cell_side_angstrom": 14.557, "positions_angstrom": {"As": [[8.734, 14.285, 11.031], [5.531, 7.014, 2.477], [8.704, 1.689, 1.902], [5.218, 9.337, 11.725], [8.768, 8.557, 3.534], [11.272, 7.823, 1.127], [13.088, 1.243, 0.45], [3.583, 12.751, 14.092], [1.906, 6.681, 7.826], [2.098, 2.478, 3.138]], "Ge": [[0.352, 3.382, 7.743], [9.574, 4.764, 8.185], [9.915, 12.49, 7.915], [6.642, 2.808, 13.761], [11.141, 11.551, 4.676], [3.905, 5.526, 4.813], [11.103, 12.295, 11.312], [11.809, 13.055, 1.331]], "Se": [[0.288, 5.603, 2.573], [9.943, 6.479, 9.764], [9.31, 11.026, 6.102], [5.374, 1.062, 10.603], [12.152, 11.005, 0.081], [11.246, 5.216, 6.562], [9.559, 2.724, 9.424], [4.062, 8.564, 9.733], [4.497, 13.514, 10.126], [8.979, 12.246, 12.349], [1.977, 5.357, 9.844], [11.106, 0.01, 10.658], [7.002, 7.648, 11.63], [6.424, 8.856, 3.784], [11.203, 2.542, 3.971], [7.157, 13.946, 4.776], [6.325, 12.666, 3.015], [2.983, 3.349, 5.174], [7.307, 8.078, 7.891], [10.049, 12.591, 2.842], [7.16, 10.29, 8.803], [5.494, 11.009, 7.388], [11.117, 11.01, 9.333], [0.099, 3.751, 12.554], [12.752, 12.826, 5.88], [8.914, 6.137, 3.644], [4.699, 0.449, 7.125], [6.057, 5.133, 3.941], [11.445, 8.169, 12.258], [14.5, 0.128, 13.38], [5.351, 11.13, 0.053], [1.823, 1.163, 14.295], [2.758, 13.364, 2.929], [3.534, 10.593, 8.726], [4.208, 9.212, 0.659], [3.286, 7.314, 3.361], [11.755, 2.95, 6.177], [0.292, 10.224, 9.642], [13.029, 11.652, 12.584], [13.932, 9.418, 7.654], [7.465, 4.936, 7.07], [9.038, 8.718, 1.148], [2.402, 11.631, 12.308], [2.896, 13.534, 6.671], [0.517, 8.308, 11.062], [1.102, 14.428, 7.856], [4.297, 11.804, 3.805], [1.866, 12.232, 1.088], [7.995, 13.551, 8.829], [5.517, 1.095, 5.036], [6.148, 3.687, 8.622], [2.273, 13.532, 10.912], [1.103, 9.057, 6.101], [2.205, 2.773, 12.604], [2.362, 3.205, 8.98], [5.537, 0.87, 12.99], [3.545, 8.293, 13.107], [14.062, 10.231, 2.959], [11.057, 0.095, 14.34], [11.148, 14.225, 6.847], [1.506, 5.195, 0.629], [13.024, 3.739, 9.203], [13.52, 2.351, 11.021], [9.622, 7.977, 7.97], [14.394, 3.343, 3.025], [13.022, 7.276, 10.761], [6.88, 6.489, 13.632], [3.262, 3.947, 1.585], [0.992, 10.923, 4.677], [0.049, 1.409, 6.4], [13.513, 14.345, 2.359], [4.154, 6.281, 7.033], [12.188, 9.473, 4.136], [7.617, 3.636, 10.449], [11.151, 6.129, 2.868], [9.727, 3.594, 0.763], [11.055, 6.388, 13.767], [8.819, 2.621, 4.105], [5.362, 4.727, 13.152], [8.981, 2.823, 13.235], [0.379, 5.409, 6.475], [6.396, 2.3, 1.521]]}}, "structure_relaxed_by_dft": {"cubic_cell_side_angstrom": 14.567, "positions_angstrom": {"As": [[8.571, 14.367, 11.112], [5.525, 6.958, 2.386], [8.747, 1.576, 2.027], [5.187, 9.031, 11.666], [8.788, 8.421, 3.628], [11.349, 7.833, 1.11], [13.155, 1.255, 0.397], [3.728, 12.509, 14.155], [2.029, 6.714, 7.823], [1.997, 2.464, 3.059]], "Ge": [[0.459, 3.449, 7.713], [9.615, 4.753, 8.02], [9.896, 12.66, 7.951], [6.622, 2.78, 13.9], [11.12, 11.628, 4.769], [3.971, 5.419, 4.78], [11.058, 12.476, 11.403], [11.814, 13.104, 1.408]], "Se": [[0.322, 5.685, 2.539], [9.864, 6.117, 9.951], [9.335, 11.054, 6.238], [4.94, 1.186, 10.827], [12.071, 11.055, 0.128], [11.219, 5.5, 6.456], [9.654, 2.434, 8.554], [4.098, 8.536, 9.55], [4.417, 13.598, 10.185], [8.921, 12.287, 12.39], [2.149, 5.357, 9.831], [10.933, 0.213, 10.825], [6.902, 7.273, 11.346], [6.427, 8.75, 3.742], [11.284, 2.68, 3.959], [7.233, 14.062, 4.678], [6.396, 12.415, 3.183], [2.984, 3.271, 5.096], [7.508, 8.152, 8.091], [10.046, 12.687, 2.938], [7.288, 10.419, 8.984], [5.705, 11.023, 7.412], [11.244, 11.298, 9.362], [14.448, 3.847, 12.608], [12.716, 12.949, 5.941], [8.93, 6.01, 3.475], [4.745, 0.443, 7.098], [6.072, 5.024, 3.804], [11.282, 8.209, 12.23], [14.526, 0.102, 13.326], [5.156, 10.62, 0.227], [1.83, 1.212, 14.155], [2.957, 13.463, 2.948], [3.688, 10.651, 8.662], [3.655, 8.897, 0.499], [3.306, 7.215, 3.348], [11.913, 3.24, 6.128], [0.276, 10.249, 9.665], [12.956, 11.705, 12.642], [13.936, 9.466, 7.663], [7.465, 5.099, 7.038], [9.17, 8.835, 1.275], [2.5, 11.419, 12.387], [2.883, 13.603, 6.648], [0.424, 8.305, 11.042], [1.11, 14.469, 7.885], [4.305, 11.817, 4.001], [1.948, 12.331, 1.17], [7.941, 13.697, 8.844], [5.491, 1.063, 4.952], [6.212, 3.748, 8.565], [2.202, 13.317, 11.053], [1.131, 9.215, 6.113], [2.035, 2.978, 12.567], [2.492, 3.235, 8.904], [5.551, 0.812, 13.118], [3.535, 7.798, 12.9], [14.073, 10.491, 3.04], [11.065, 0.132, 14.421], [11.074, 14.386, 6.815], [1.463, 5.196, 0.575], [13.209, 4.115, 9.118], [13.33, 2.633, 10.926], [9.811, 7.908, 8.407], [14.36, 3.432, 2.996], [12.882, 7.332, 10.729], [7.025, 6.431, 13.506], [3.202, 3.904, 1.515], [0.954, 11.15, 4.83], [0.003, 1.446, 6.474], [13.572, 14.406, 2.344], [4.262, 6.214, 6.987], [12.227, 9.591, 4.155], [7.93, 3.098, 10.038], [11.217, 6.203, 2.91], [9.647, 3.557, 0.894], [10.933, 6.437, 13.744], [8.911, 2.572, 4.236], [5.339, 4.763, 13.485], [8.95, 2.855, 13.339], [0.517, 5.482, 6.433], [6.389, 2.012, 1.586]]}}, "run_times": ["melt and quench on a learned NEP in LAMMPS, and an anneal on PET-MAD-S 1.6, 6 runs (100 atoms): 1,011 to 1,054 s each on 4 vCPUs (AMD EPYC).", "r²SCAN+rVV10 relaxation in VASP, 6 runs (100 atoms): 544 to 1,049 s each on 16 vCPUs (AMD EPYC).", "r²SCAN response to a field in VASP, with no result: 225 s on 16 vCPUs (AMD EPYC).", "r²SCAN+rVV10 elastic constants in VASP, 6 runs (100 atoms): 768 to 1,596 s each on 16 vCPUs (AMD EPYC, Intel Xeon).", "HSE06 levels in VASP, 4 runs (100 atoms): 187 to 383 s each on 16 vCPUs (AMD EPYC).", "r²SCAN optical spectrum in VASP, 4 runs (100 atoms): 551 to 1,014 s each on 16 vCPUs (AMD EPYC).", "r²SCAN response to a field in VASP, 3 runs (100 atoms): 1,907 to 2,185 s each on 16 vCPUs (AMD EPYC, Intel Xeon).", "r²SCAN+rVV10 force constants in VASP, 3 runs (100 atoms): 606 to 774 s each on 16 vCPUs (AMD EPYC)."]}